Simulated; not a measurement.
{"formula": "Ca2MgPd3Al4", "space_group": "P-4m2", "property": "orbital make-up of the electronic states", "method": {"name": "r²SCAN, with Löwdin's projections of the states", "program": "our DFT code", "known_error": "In our tests on 61 crystals, our DFT code and VASP agreed within 0.05 eV on a centre and 1 point on a share nine times in ten, but another choice of orbitals often changes a share by 10 to 60% of itself, and typically moves a centre by 0.1 eV, or by 0.3 for an early metal's d and 0.7 for a metal's p."}, "notes": ["Our DFT code projects the states on free atoms' orbitals, made orthogonal by Löwdin's method, and our own script averages over energy, so counts and shares are approximate.", "A shell's centre is the mean energy of the middle 80% of its filled states, over all its element's atoms, and its marks are the means around their 10% and 90% points. Its count includes its share of the bonds, so a formally empty shell has one too.", "Energies are from the Fermi level, and states are counted down to −12 eV, or −17 for Al 3p. A shell may have gaps between its marks, so its centre is a mean and needn't be a level. Weight in a distant band can pull a mark far out, and the centre too.", "Densities of states are of both spins, and are converged to about 5%, except beside narrow peaks and in dips. Those at the Fermi level are averaged over about 0.1 eV, so beside a steep edge they take in its tail.", "The rest of the states lies in shells that aren't named, such as most elements' outer s, or in no orbital, as between the atoms. Most metals' empty p shells aren't projected on, so their neighbours' counts and shares take in part of that weight.", "The empty d shell of Ca is projected on for the shares, and not for the counts.", "The d shell of Ca is wide enough to take in part of the neighbours' states, so its weight at the Fermi level can be too high."], "values": {"filled_shells": {"Pd 4d": {"electrons_per_atom": 9.4, "centre_eV": -3.63, "lower_mark_eV": -4.8, "upper_mark_eV": -2.4}, "Al 3p": {"electrons_per_atom": 2.5, "centre_eV": -2.56, "lower_mark_eV": -5.7, "upper_mark_eV": -0.3}}, "states_at_the_fermi_level_per_eV_per_atom": 0.5, "mean_states_per_eV_per_atom_in_ranges_from_the_fermi_level": {"−1.5 to 0 eV": 0.43, "−0.3 to 0 eV": 0.51, "0 to 0.3 eV": 0.51, "0 to 1.5 eV": 0.44}, "shares_at_the_fermi_level_percent": {"Al 3p": 53, "Ca 3d": 19, "Pd 4d": 13, "the rest": 15}, "states_at_the_fermi_level_per_eV_per_atom_of_its_element": {"Ca 3d": 0.47, "Pd 4d": 0.21, "Al 3p": 0.66}}, "structure": {"cell": {"a": 4.164, "c": 11.315}, "sites": [["Ca", "2g", 0, 0.5, 0.2617], ["Mg", "1a", 0, 0, 0], ["Pd", "1b", 0.5, 0.5, 0], ["Pd", "2g", 0, 0.5, 0.6274], ["Al", "1c", 0.5, 0.5, 0.5], ["Al", "1d", 0, 0, 0.5], ["Al", "2g", 0, 0.5, 0.8498]], "relaxed_in": "r²SCAN", "starting_structure": "a calculated one from the Alexandria database"}, "ground_state": {"method": "r²SCAN", "program": "our DFT code", "energy_above_hull_meV_per_atom": 107, "magnetic_order": "none"}, "notes_on_the_results": {"notes": ["Within 1.5 eV of the Fermi level the density of states, per eV and atom and averaged over about 0.1 eV, is highest (0.52) at −0.25 eV. Within 1.5 eV of the Fermi level it is lowest (0.31) at the upper end of that range."]}, "run_times": {"this_property": ["Our DFT code, r²SCAN single point with density of states, 2 runs (10 atoms, 324 k-points, 1,536-point k-mesh for the density of states): 25 to 29 s each on 16 vCPUs (AMD EPYC).", "Of these, the runs added for the analysis of the shells (methods run: r²SCAN) used 6.7 vCPU-minutes.", "Of these, the runs added for the analysis of the Fermi level (methods run: r²SCAN) used 7.7 vCPU-minutes.", "A calculation may also rest on runs that weren't added for it."]}}